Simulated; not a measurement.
{"formula": "K3LuB24", "space_group": "Amm2", "property": "electric field gradients and quadrupole couplings", "method": {"name": "r²SCAN", "program": "dft", "known_error": "In our tests on 74 crystals, 83 quadrupole couplings of various elements lay typically 10% from the measured ones, and within 25% four times in five, though small ones can be far off."}, "notes": ["The gradients are for atoms at rest. Vzz is the tensor's principal value of largest size. A coupling is the size of eQVzz/h, for the isotope's tabulated quadrupole moment Q (Stone, IAEA, INDC(NDS)-0833, 2021). A site's number counts its element's sites in the structure's order.", "Spin–orbit coupling is left out, which can move the gradients at and beside Lu. In our tests it moved some heavy elements' by next to nothing, and Bi's in Bi₂Se₃ by over half."], "caution": "Some of these results are doubtful; see the notes after them.", "values": {"sites": {"K1": {"Vzz_1e21_V_per_m2": -0.23, "asymmetry": 0.61, "isotope": "39K", "quadrupole_coupling_size_MHz": 0.33, "highest_NQR_line_MHz": 0.175}, "K2": {"Vzz_1e21_V_per_m2": -0.26, "asymmetry": 0.42, "isotope": "39K", "quadrupole_coupling_size_MHz": 0.383, "highest_NQR_line_MHz": 0.197}, "Lu": {"Vzz_1e21_V_per_m2": -5.96, "asymmetry": 0.72, "isotope": "175Lu", "quadrupole_coupling_size_MHz": 503, "highest_NQR_line_MHz": 102}, "B1": {"Vzz_1e21_V_per_m2": -1.71, "asymmetry": 0.01, "Vzz_axis": "along a (towards a neighbouring B)", "isotope": "11B", "quadrupole_coupling_size_MHz": 1.68, "highest_NQR_line_MHz": 0.839}, "B2": {"Vzz_1e21_V_per_m2": -1.47, "asymmetry": 0.01, "Vzz_axis": "along a (towards a neighbouring B)", "isotope": "11B", "quadrupole_coupling_size_MHz": 1.45, "highest_NQR_line_MHz": 0.723}, "B3": {"Vzz_1e21_V_per_m2": -1.57, "asymmetry": 0.03, "Vzz_axis": "along a (towards a neighbouring B)", "isotope": "11B", "quadrupole_coupling_size_MHz": 1.54, "highest_NQR_line_MHz": 0.772}, "B4": {"Vzz_1e21_V_per_m2": -1.3, "asymmetry": 0.14, "Vzz_axis": "towards a neighbouring B", "isotope": "11B", "quadrupole_coupling_size_MHz": 1.28, "highest_NQR_line_MHz": 0.642}, "B5": {"Vzz_1e21_V_per_m2": -1.75, "asymmetry": 0.02, "Vzz_axis": "towards a neighbouring B", "isotope": "11B", "quadrupole_coupling_size_MHz": 1.72, "highest_NQR_line_MHz": 0.859}, "B6": {"Vzz_1e21_V_per_m2": -1.75, "asymmetry": 0.02, "Vzz_axis": "towards a neighbouring B", "isotope": "11B", "quadrupole_coupling_size_MHz": 1.72, "highest_NQR_line_MHz": 0.86}, "B7": {"Vzz_1e21_V_per_m2": -1.19, "asymmetry": 0.12, "Vzz_axis": "towards a neighbouring B", "isotope": "11B", "quadrupole_coupling_size_MHz": 1.17, "highest_NQR_line_MHz": 0.585}, "B8": {"Vzz_1e21_V_per_m2": -1.25, "asymmetry": 0.03, "Vzz_axis": "towards a neighbouring B", "isotope": "11B", "quadrupole_coupling_size_MHz": 1.23, "highest_NQR_line_MHz": 0.616}}}, "structure": {"cell": {"a": 16.719, "b": 5.88, "c": 5.946}, "sites": [["K", "2a", 0, 0, 0], ["K", "4c", 0.2498, 0, 0.0005], ["Lu", "2b", 0.5, 0, 0.9226], ["B", "4c", 0.05, 0, 0.5], ["B", "4c", 0.2011, 0, 0.5], ["B", "4c", 0.3029, 0, 0.5002], ["B", "4c", 0.4512, 0, 0.4969], ["B", "8f", 0.126, 0.1509, 0.3499], ["B", "8f", 0.126, 0.1509, 0.6501], ["B", "8f", 0.379, 0.1498, 0.3513], ["B", "8f", 0.3784, 0.1501, 0.6473]], "relaxed_in": "r²SCAN", "starting_structure": "a guess, made by putting other elements into another crystal's structure, and relaxing or resizing it with learned potentials"}, "ground_state": {"method": "r²SCAN", "program": "dft", "energy_above_hull_meV_per_atom": 0, "magnetic_order": "none"}, "notes_on_the_results": {"notes": ["By Löwdin's projections, B1's p orbital along the axis of Vzz holds 0.95 electrons, and the two across it 0.73 each on average; B5's p orbital along the axis of Vzz holds 0.96 electrons, and the two across it 0.73 each on average; B6's p orbital along the axis of Vzz holds 0.96 electrons, and the two across it 0.73 each on average. These counts move charge from anions to cations, so they compare only between sites with like neighbours, and to about 0.03 electron. In our tests such counts followed large changes of a gradient, but not always those of about 10%.", "At K1, K2 and Lu, a coarser mesh of k-points may change the gradient by up to a quarter, or by 0.04 × 10²¹ V/m² where it is small."]}, "run_times": {"this_property": ["r²SCAN single point with electric field gradients, 2 runs (28 atoms): 17 s (196 k-points) and 21 s (324 k-points) on 16 vCPUs (Intel Xeon).", "r²SCAN single point (28 atoms, 288 k-points): 36 s on 16 vCPUs (Intel Xeon).", "Together these used 20 vCPU-minutes."]}}